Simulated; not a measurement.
{"formula": "YbGa", "space_group": "Pm-3m", "property": "shifts of the vibrations at Γ with pressure", "method": {"name": "harmonic modes at Γ, from force constants by perturbation theory in r²SCAN, in cells with 2% less and more volume, with the shape and atoms relaxed", "program": "The DFT code, with our own scripts for the modes and their slopes", "known_error": "In our only test on a metal, Sb, the slope was nearly twice the measured one, while in 14 insulators without moments, half of 62 measured slopes, all under 10 cm⁻¹ per GPa, were met within 0.4."}, "notes": ["A Grüneisen parameter is −d ln ν/d ln V, and a slope is that times the frequency over the bulk modulus, both at zero pressure and 0 K.", "In our tests, two codes' Grüneisen parameters differed by up to 0.15 for lines above 170 cm⁻¹, and mostly by up to 0.4 for those from 90 to 150, and none under 90 was compared. For a line near 90 cm⁻¹ that pressure softens fast, they were −5.9 and −4.4.", "In our tests on 20 non-magnetic metals in r²SCAN, 1.5 times the k-points along each axis changed the highest line's Grüneisen parameter by 3% or less in 18, and by 10 and 14% in the other two.", "The k-points can move a metal's low modes far: in our tests a denser mesh raised one by half in one metal, and made a large imaginary one real in another.", "The values leave out spin–orbit coupling.", "The remaining notes are on the crystal's structure and ground state.", "A real form can lie above another if it is made at high pressure or temperature. DFT can also misrank two forms, as r²SCAN puts rutile above anatase, and hcp Co above bcc.", "r²SCAN binds trivalent Yb too weakly, by about 0.6 eV for each Yb atom beyond its usual error, and divalent YbCl₂ by 0.4, in our tests against measurement. It also puts Yb's filled 4f levels too high, which narrows the gap of a compound of divalent Yb or closes it."], "caution": "Some of these results are doubtful; see the notes after them.", "values": {"highest_mode_slope_cm-1_per_GPa": 4.3, "highest_mode_gruneisen_parameter": 1.7, "least_gruneisen_parameter_of_modes_from_50_cm-1": 1.7, "modes": [{"frequency_cm-1": 135, "symmetry": "T1u", "allowed_in": "infrared", "gruneisen_parameter": 1.7, "slope_cm-1_per_GPa": 4.3, "kinetic_energy_and_motion": "Ga 71%, Yb 29%"}], "bulk_modulus_GPa": 54}, "structure": {"cell": {"a": 3.561}, "sites": [["Yb", "1a", 0, 0, 0], ["Ga", "1b", 0.5, 0.5, 0.5]], "relaxed_in": "r²SCAN", "starting_structure": "a measured one from the Crystallography Open Database"}, "ground_state": {"method": "r²SCAN", "program": "dft", "energy_above_hull_meV_per_atom": 10, "magnetic_order": "none"}, "notes_on_the_results": {"notes": ["If it's really a metal, free electrons largely hide the infrared lines.", "A separate calculation of its harmonic spectrum, by frozen waves, found no imaginary mode at its own wavevectors.", "The remaining notes are on the crystal's structure and ground state.", "The crystal's relaxation began in space group P4/mmm with 2 atoms in the primitive cell, and ended within 0.03 Å of the higher symmetry of space group Pm-3m.", "The crystal lies 10 meV per atom above another structure of this formula, one built by analogy with a form of CaIn, in space group I4/mmm.", "Spin–orbit coupling takes the ground state's density of states at the Fermi level from 0.82 to 1.77 per eV per atom. So large a change may come from a sharp peak, and is then unreliable."]}, "run_times": {"this_property": ["r²SCAN relaxation in a fixed cell, 5 runs (2 atoms, 4,394 k-points, 1 step): 9 to 12 s each on 4 vCPUs (Intel Xeon), summing to 54 s.", "r²SCAN DFPT Γ-point phonons with their ground state, 3 runs (2 atoms, 4,212 k-points): 59 s to 2.8 min each on 16 vCPUs, summing to 6.4 min.", "Together these used 1.8 vCPU-hours."]}}